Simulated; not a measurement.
{"formula": "ZrTaVO6", "space_group": "P4_2nm", "property": "infrared spectrum", "method": {"name": "r²SCAN+U (U = 1 eV on V), from the harmonic vibrations at Γ and the Born charges, with those charges from Berry phases, and with the electronic permittivity in HSE06", "program": "dft", "known_error": "In our tests of r²SCAN on 200 measured infrared and Raman lines of 41 crystals, half of the frequencies were within 1.6% and nine in ten within 7%, soft ones worst, but no intensity was compared with a measurement; none of those tests was on a magnet."}, "notes": ["In our tests HSE06's electronic permittivity was 5% below the measured one in MnO, and 7 to 25% below PBEsol+U's in four oxides.", "By symmetry, the optical modes are 3B1 + 9B2, seen in Raman spectra alone; 8A1 + 14E, seen in both Raman and infrared spectra; and 3A2, seen in neither.", "Only a few kinds of bond are examined in naming a mode's motion, so it may also stretch others.", "The magnetic order has less symmetry than the atoms, and the modes are averaged over its domains, so any splitting that it causes is left out.", "The lines are at their harmonic, transverse frequencies. Stability away from Γ wasn't calculated. Intensities are areas, averaged over directions and for a mole of the formula as it's written. A relative one has the largest as 100, and is null where symmetry forbids the line. Brackets give the direction of the field that is absorbed. Only the main shares of the kinetic energy are given.", "The values leave out spin–orbit coupling.", "The remaining notes are on the crystal's structure and ground state.", "In our tests on oxides, the gap in r²SCAN with a U missed measured ones by 0.5 eV on average, and was about as often too wide as too narrow.", "r²SCAN+U can choose the wrong magnetic order, or give one to a crystal that really has none."], "caution": "Some of these results are doubtful; see the notes after them.", "values": {"infrared_active_lines": 22, "strongest_line_cm-1": 521, "its_intensity_km_per_mol": 2045, "total_intensity_km_per_mol": 13807, "highest_polar_longitudinal_frequency_cm-1": 804, "lines": [{"frequency_cm-1": 57, "symmetry": "E (⊥ c)", "relative_intensity": 0, "raman_active": true, "kinetic_energy": "Ta 59%, Zr 37%"}, {"frequency_cm-1": 134, "symmetry": "B1", "relative_intensity": null, "raman_active": true, "kinetic_energy": "O 100%"}, {"frequency_cm-1": 134, "symmetry": "B2", "relative_intensity": null, "raman_active": true, "kinetic_energy": "Ta 60%, Zr 26%"}, {"frequency_cm-1": 137, "symmetry": "E (⊥ c)", "relative_intensity": 28, "raman_active": true, "kinetic_energy": "Zr 33%, V 30%, O 23%"}, {"frequency_cm-1": 158, "symmetry": "E (⊥ c)", "relative_intensity": 56, "raman_active": true, "kinetic_energy": "O 70%, Ta 20%"}, {"frequency_cm-1": 205, "symmetry": "E (⊥ c)", "relative_intensity": 0, "raman_active": true, "kinetic_energy": "Zr 52%, Ta 34%"}, {"frequency_cm-1": 206, "symmetry": "A2", "relative_intensity": null, "raman_active": false, "kinetic_energy": "O 100%"}, {"frequency_cm-1": 223, "symmetry": "A2", "relative_intensity": null, "raman_active": false, "kinetic_energy": "O 100%"}, {"frequency_cm-1": 238, "symmetry": "E (⊥ c)", "relative_intensity": 90, "raman_active": true, "kinetic_energy": "O 73%, Zr 19%"}, {"frequency_cm-1": 241, "symmetry": "B2", "relative_intensity": null, "raman_active": true, "kinetic_energy": "Zr 45%, Ta 30%, O 17%"}, {"frequency_cm-1": 263, "symmetry": "A1 (∥ c)", "relative_intensity": 74, "raman_active": true, "kinetic_energy": "Ta 52%, O 37%"}, {"frequency_cm-1": 273, "symmetry": "E (⊥ c)", "relative_intensity": 58, "raman_active": true, "kinetic_energy": "V 76%, O 17%"}, {"frequency_cm-1": 277, "symmetry": "A1 (∥ c)", "relative_intensity": 85, "raman_active": true, "kinetic_energy": "Zr 71%, O 25%"}, {"frequency_cm-1": 293, "symmetry": "E (⊥ c)", "relative_intensity": 1, "raman_active": true, "kinetic_energy": "O 83%"}, {"frequency_cm-1": 307, "symmetry": "E (⊥ c)", "relative_intensity": 1, "raman_active": true, "kinetic_energy": "V 46%, O 28%, Zr 15%"}, {"frequency_cm-1": 320, "symmetry": "B2", "relative_intensity": null, "raman_active": true, "kinetic_energy": "V 67%, O 17%, Zr 16%"}, {"frequency_cm-1": 328, "symmetry": "B1", "relative_intensity": null, "raman_active": true, "kinetic_energy": "O 100%"}, {"frequency_cm-1": 332, "symmetry": "E (⊥ c)", "relative_intensity": 2, "raman_active": true, "kinetic_energy": "O 92%"}, {"frequency_cm-1": 359, "symmetry": "A1 (∥ c)", "relative_intensity": 61, "raman_active": true, "kinetic_energy": "V 80%, O 17%", "motion": "stretches V–O"}, {"frequency_cm-1": 381, "symmetry": "B1", "relative_intensity": null, "raman_active": true, "kinetic_energy": "O 100%"}, {"frequency_cm-1": 393, "symmetry": "E (⊥ c)", "relative_intensity": 4, "raman_active": true, "kinetic_energy": "O 95%"}, {"frequency_cm-1": 413, "symmetry": "A2", "relative_intensity": null, "raman_active": false, "kinetic_energy": "O 100%"}, {"frequency_cm-1": 421, "symmetry": "B2", "relative_intensity": null, "raman_active": true, "kinetic_energy": "O 94%", "motion": "stretches V–O"}, {"frequency_cm-1": 435, "symmetry": "E (⊥ c)", "relative_intensity": 0, "raman_active": true, "kinetic_energy": "O 95%", "motion": "stretches V–O and Ta–O"}, {"frequency_cm-1": 458, "symmetry": "E (⊥ c)", "relative_intensity": 83, "raman_active": true, "kinetic_energy": "O 93%"}, {"frequency_cm-1": 497, "symmetry": "A1 (∥ c)", "relative_intensity": 1, "raman_active": true, "kinetic_energy": "O 99%"}, {"frequency_cm-1": 521, "symmetry": "E (⊥ c)", "relative_intensity": 100, "raman_active": true, "kinetic_energy": "O 96%", "motion": "stretches Ta–O"}, {"frequency_cm-1": 521, "symmetry": "A1 (∥ c)", "relative_intensity": 0, "raman_active": true, "kinetic_energy": "O 100%"}, {"frequency_cm-1": 548, "symmetry": "E (⊥ c)", "relative_intensity": 27, "raman_active": true, "kinetic_energy": "O 98%", "motion": "stretches Ta–O"}, {"frequency_cm-1": 550, "symmetry": "B2", "relative_intensity": null, "raman_active": true, "kinetic_energy": "O 96%", "motion": "stretches V–O"}, {"frequency_cm-1": 604, "symmetry": "B2", "relative_intensity": null, "raman_active": true, "kinetic_energy": "O 99%", "motion": "stretches Ta–O"}, {"frequency_cm-1": 615, "symmetry": "A1 (∥ c)", "relative_intensity": 0, "raman_active": true, "kinetic_energy": "O 100%", "motion": "stretches Ta–O"}, {"frequency_cm-1": 659, "symmetry": "B2", "relative_intensity": null, "raman_active": true, "kinetic_energy": "O 85%", "motion": "stretches V–O"}, {"frequency_cm-1": 681, "symmetry": "A1 (∥ c)", "relative_intensity": 2, "raman_active": true, "kinetic_energy": "O 100%", "motion": "stretches V–O and Ta–O"}, {"frequency_cm-1": 696, "symmetry": "B2", "relative_intensity": null, "raman_active": true, "kinetic_energy": "O 89%", "motion": "stretches Ta–O and V–O"}, {"frequency_cm-1": 802, "symmetry": "A1 (∥ c)", "relative_intensity": 0, "raman_active": true, "kinetic_energy": "O 100%", "motion": "stretches Ta–O"}, {"frequency_cm-1": 831, "symmetry": "B2", "relative_intensity": null, "raman_active": true, "kinetic_energy": "O 99%", "motion": "stretches Ta–O"}]}, "structure": {"cell": {"a": 4.743, "c": 9.355}, "sites": [["Zr", "2a", 0, 0, 0], ["Ta", "2a", 0, 0, 0.3367], ["V", "2a", 0, 0, 0.67], ["O", "4c", 0.1898, 0.1898, 0.4998], ["O", "4c", 0.1983, 0.1983, 0.1783], ["O", "4c", 0.2034, 0.2034, 0.8324]], "relaxed_in": "r²SCAN+U (U = 1 eV on V)", "starting_structure": "a calculated one from the Alexandria database"}, "ground_state": {"method": "r²SCAN+U", "program": "dft", "energy_above_hull_meV_per_atom": 35, "magnetic_order": "antiferromagnetic", "kind_of_order_is_decided_in_this_method": false}, "notes_on_the_results": {"notes": ["The second strongest line, at 238 cm⁻¹, is 90% as strong as the strongest, so a small error could make them change places.", "The Born charges, as means over directions and each element's atoms, are 5.91 for Zr, 7.37 for Ta, 3.93 for V and −2.87 for O. A line's dipole needn't follow from the mean Born charges, since their principal values run from 3.02 to 4.77 for V and from −4.80 to −1.29 for O.", "The remaining notes are on the crystal's structure and ground state.", "The magnetic order is undecided, since the lowest states are too close to rank with confidence.", "The gap depends on the order: in r²SCAN+U and on the same k-points, another state, with a net moment of 2.0 μB per formula unit, has a gap that is 0.09 eV narrower."]}, "run_times": {"this_property": ["r²SCAN+U finite-difference Γ-point phonons with their ground state (36 atoms, 32 k-points, spin-polarised): 73 min on 16 vCPUs (AMD EPYC).", "r²SCAN+U single point with Berry-phase polarisation, 55 runs (36 atoms, 54 k-points, spin-polarised): 45 to 88 s each on 16 vCPUs, summing to 65 min.", "HSE06 single point (36 atoms, 12 k-points, spin-polarised): 12 min on 16 vCPUs (AMD EPYC).", "HSE06 DFPT permittivity and Born charges with their ground state (36 atoms, 12 k-points, further k-points of its own for the field's response, spin-polarised): 9.0 min on 32 vCPUs (AMD EPYC).", "Together these used 45 vCPU-hours."]}}